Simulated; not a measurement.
{"formula": "MgNbFeIr", "space_group": "F-43m", "property": "relaxed structure and formation energy", "method": {"name": "r²SCAN", "program": "dft", "known_error": "On magnetic metals in our tests, it missed measured formation enthalpies by 0.08 eV per atom and volumes by 2% on average. Its competing phases and elements may have used any of our builds. Put on one zero, their energies agreed within 0.13 meV per atom in nine of ten, but about one magnetic run in fifty ended in another state."}, "notes": ["A learned potential took the relaxation's first steps, and DFT finished it. No distortion of lower symmetry was looked for, except any that an order of spins or orbitals brings, so the crystal may be unstable against one.", "The hull is built from a list of measured and predicted phases of these elements, in the same method. Most of those were relaxed by a learned potential and then loosely by DFT, which in a few left the potential's cell as it was.", "In our tests the cohesive energies of 22 transition metals missed by 0.4 eV per atom on average, and a compound carries its elements' errors in proportion.", "The states at the Fermi level are averaged over about 0.1 eV.", "Our list of phases has no other structure of this formula, so none was compared.", "r²SCAN puts the magnetic metals Cr, Fe and Co too low in energy beside many of their compounds, so one that has been made can seem unstable, most of all where that element is among its competing phases. In our tests, the formation energies of CoSb, Co₂P, Zr₂Co, HfCo₂, FeGe, FeSi and Cr₃Si lay about 0.1 to 0.2 eV per atom above measured ones, but those of Pt's alloys with Cr or Fe (CrPt₃, FePt, FePt₃ and Fe₃Pt) lay about as far below.", "r²SCAN can give a metal moments that are too large, or that the real one lacks, and can choose the wrong order."], "caution": "Some of these results are doubtful; see the notes after them.", "structure": {"cell": {"a": 6.234}, "sites": [["Mg", "4a", 0, 0, 0], ["Nb", "4b", 0.5, 0.5, 0.5], ["Fe", "4c", 0.25, 0.25, 0.25], ["Ir", "4d", 0.75, 0.75, 0.75]], "relaxed_in": "r²SCAN", "before_relaxation": {"source": "a calculated one from the Alexandria database", "space_group": "F-43m", "cell": {"a": 6.191}, "sites": [["Mg", "4a", 0, 0, 0], ["Nb", "4b", 0.5, 0.5, 0.5], ["Fe", "4c", 0.25, 0.25, 0.25], ["Ir", "4d", 0.75, 0.75, 0.75]]}}, "values": {"formation_energy_eV_per_atom": -0.251, "energy_above_hull_meV_per_atom": 108, "cohesive_energy_eV_per_atom": 5.23, "band_gap_eV": 0.0, "states_at_fermi_level_per_eV_per_atom": 0.52, "unenhanced_sommerfeld_coefficient_mJ_per_K2_per_mol_of_atoms": 1.23, "density_g_per_cm3": 10.01, "volume_Å3_per_atom": 15.14, "magnetic_order": "antiferromagnetic", "kind_of_order_is_decided_in_this_method": true, "net_moment_μB_per_formula_unit": 0.0, "formation_energy_with_spin_orbit_eV_per_atom": -0.248, "band_gap_with_spin_orbit_eV": 0.0, "states_at_fermi_level_with_spin_orbit_per_eV_per_atom": 0.54, "dimensions_of_bonding": 3, "is_polar": null, "nearest_neighbours_Å": {"Mg–Fe": 2.7, "Mg–Ir": 2.7, "Nb–Fe": 2.7}, "neighbours": {"Mg": "4 Fe at 2.70 Å, 4 Ir at 2.70 Å and 6 Nb at 3.12 Å", "Nb": "4 Fe at 2.70 Å, 4 Ir at 2.70 Å and 6 Mg at 3.12 Å", "Fe": "4 Nb at 2.70 Å, 4 Mg at 2.70 Å and 6 Ir at 3.12 Å", "Ir": "4 Mg at 2.70 Å, 4 Nb at 2.70 Å and 6 Fe at 3.12 Å"}, "lowest_mixture_of_other_formulas": [{"formula": "Nb3Ir", "space_group": "Pm-3n", "share_of_atoms": 0.278, "formation_energy_eV_per_atom": -0.487, "structure_is_from": "the Materials Project"}, {"formula": "Mg2NbIr3", "space_group": "Cmmm", "share_of_atoms": 0.25, "formation_energy_eV_per_atom": -0.582, "structure_is_from": "Alexandria"}, {"formula": "Fe", "share_of_atoms": 0.25}, {"formula": "Mg3Ir", "space_group": "P6_3cm", "share_of_atoms": 0.222, "formation_energy_eV_per_atom": -0.35, "structure_is_from": "the Materials Project"}], "energy_above_that_mixture_meV_per_atom": 108}, "notes_on_the_results": {"notes": ["The values with spin–orbit coupling rest on a further run, with no atom moved and the spins started along c. All the others leave it out. The coupling's change in the states at the Fermi level is only rough, above all near a band's edge, since its tetrahedra aren't corrected for the bands' curvature.", "The formation energy is relative to hcp Mg, bcc Nb, ferromagnetic bcc Fe and fcc Ir.", "In its magnetic order, a distortion strains the crystal by up to 0.7% and shifts atoms by up to 0.01 Å, which is averaged out in the structure that is given.", "The search for the ground state has two passes, and its times and messages cover both. That descent is used where it ends clearly lower. The competing phases had no such descent, so a magnetic one may have a lower state too, which would raise the crystal against it.", "The filling of the orbitals can lower the symmetry, and so split sites and k-points that would be equivalent. The space group, polarity and names of k-points here are those of the structure with any slight distortion averaged out. To within 0.01 Å, the relaxed atoms themselves have the space group Imm2."]}, "run_times": {"relaxation_and_ground_state": ["The learned potential PET-OMat, first guess at the structure, which DFT may not use (4 atoms): 11 s on 4 vCPUs (AMD EPYC).", "r²SCAN single point, 6 runs: from 5 s (4 atoms, 8×8×8 k-mesh, light settings) to 15 s (8 atoms, 256 k-points, spin-polarised, light settings) on 4 vCPUs (AMD EPYC), summing to 49 s.", "r²SCAN relaxation, 4 runs (4 atoms): from 11 s (9×9×9 k-mesh, spin-polarised, 4 steps) to 17 s (15×15×15 k-mesh, 5 steps) on 4 vCPUs (AMD EPYC), summing to 51 s.", "r²SCAN relaxation (4 atoms, 15×15×15 k-mesh, spin-polarised, 5 steps): 15 s on 16 vCPUs (AMD EPYC).", "r²SCAN single point, 3 runs (spin-polarised): from 11 s (4 atoms, 8×8×8 k-mesh, light settings) to 39 s (8 atoms, 256 k-points, light settings) on 4 vCPUs (AMD EPYC), summing to 85 s.", "r²SCAN relaxation (8 atoms, 256 k-points, spin-polarised, 8 steps): 59 s on 16 vCPUs (AMD EPYC).", "r²SCAN search for the lowest filling of the orbitals, 2 runs (spin-polarised, light settings): 8 s (4 atoms, 8×8×8 k-mesh) and 93 s (8 atoms, 256 k-points) on 4 vCPUs (Intel Xeon).", "r²SCAN relaxation, 5 runs (8 atoms, spin-polarised): from 51 s (256 k-points, 7 steps) to 3.2 min (288 k-points, 7 steps) on 4 vCPUs (Intel Xeon), summing to 10 min.", "r²SCAN single point, 2 runs (8 atoms): 17 s (256 k-points, light settings) and 1.8 min (756 k-points, spin-polarised) on 4 vCPUs (Intel Xeon).", "r²SCAN single point with band energies (8 atoms, 756 k-points, bands at 318 k-points, spin-polarised): 1.9 min on 4 vCPUs (Intel Xeon).", "r²SCAN single point with density of states (8 atoms, 245 k-points, 1,960-point k-mesh for the density of states, spin-polarised): 46 s on 4 vCPUs (Intel Xeon).", "r²SCAN+SOC single point with density of states (8 atoms, 245 k-points, 1,960-point k-mesh for the density of states): 7.2 min on 4 vCPUs (Intel Xeon).", "Together these used 2.1 vCPU-hours."]}}